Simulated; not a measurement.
{"formula": "W3MoSe4S4", "space_group": "P3m1", "property": "Bader charges", "method": {"name": "r²SCAN+rVV10, with Bader's analysis of the density", "program": "our DFT code", "known_error": "In our tests on over 100 crystals, our DFT code's and VASP's mean charges of an element differed by 0.01 e in the median, and by about 0.3 e at most, in perchlorates, where our DFT code's match a calculation with all the electrons."}, "notes": ["Sites are numbered by element in the order of the structure's list, and are given only where an element's atoms differ by 0.05 e or more.", "A Bader charge is not an oxidation state: in a salt it's usually smaller, and in an alloy it also counts how the atoms share the space.", "Our own script averages the atoms' charges, and gives any maximum of the density on a bond between two like atoms of a non-metal or metalloid to those atoms.", "The values leave out spin–orbit coupling.", "The remaining notes are on the crystal's structure and ground state.", "With spin–orbit coupling a gap in r²SCAN+rVV10 is usually too narrow, so it needn't be nearer the real one than the gap without."], "caution": "The crystal's structure or ground state is in some doubt; see the notes after the results.", "values": {"mean_charges_e": {"W": 1.37, "Mo": 1.03, "Se": -0.54, "S": -0.74}, "charges_of_unlike_sites_e": {"W1": 1.15, "W2": 1.48, "W3": 1.48, "Se1": -0.51, "Se2": -0.52, "Se3": -0.57, "Se4": -0.57}, "mean_basin_volumes_Å3": {"W": 13.3, "Mo": 13.4, "Se": 23.2, "S": 21.5}}, "structure": {"cell": {"a": 3.232, "c": 25.643}, "sites": [["W", "1a", 0, 0, 0], ["W", "1a", 0, 0, 0.4918], ["W", "1b", "1/3", "2/3", 0.2501], ["Mo", "1b", "1/3", "2/3", 0.7416], ["Se", "1a", 0, 0, 0.6759], ["Se", "1a", 0, 0, 0.8072], ["Se", "1b", "1/3", "2/3", 0.0659], ["Se", "1b", "1/3", "2/3", 0.9341], ["S", "1a", 0, 0, 0.1899], ["S", "1a", 0, 0, 0.3102], ["S", "1b", "1/3", "2/3", 0.4316], ["S", "1b", "1/3", "2/3", 0.5519]], "relaxed_in": "r²SCAN+rVV10", "starting_structure": "a calculated one from the Alexandria database"}, "ground_state": {"method": "r²SCAN+rVV10", "program": "our DFT code", "energy_above_hull_meV_per_atom": 14, "magnetic_order": "none"}, "notes_on_the_results": {"notes": ["The remaining notes are on the crystal's structure and ground state.", "The crystal's relaxation moved far from the starting structure.", "At its size, the gap in r²SCAN+rVV10 is typically 20 to 40% too narrow, by our tests, and can be under half the real one."]}, "run_times": {"this_property": ["Our DFT code, r²SCAN+rVV10 single point with Bader charges (12 atoms, 225 k-points): 50 s on 4 vCPUs (AMD EPYC)."]}}